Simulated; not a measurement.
{"formula": "MgTaMn4", "space_group": "F-43m", "property": "magnetic ground state among collinear orders", "method": {"name": "r²SCAN", "program": "dft", "known_error": "On metals of V to Ni other than oxides and halides in our tests, it told rightly whether a magnet has a net moment or is an antiferromagnet in 82 of 96, made strong magnets' net moments 14% too large on average, and gave moments to 13 of 22 that have no magnetic order. Its competing phases and elements may have used any of our builds. Put on one zero, their energies agreed within 0.13 meV per atom in nine of ten, but about one magnetic run in fifty ended in another state."}, "notes": ["The moments are spins alone, and a site's is that within a sphere whose radius is about 0.4 of its atom's shortest bond.", "The values with spin–orbit coupling rest on a further run, with no atom moved and the spins started along c. All the others leave it out.", "Plain r²SCAN's moments in the antiferromagnetic metals that we tested were about right where the measured ones are large, but 1 to 2 μB too high where those are about 2 μB or less. Plain r²SCAN also gives moments, small or large, to many metals that have no magnetic order."], "caution": "Some of these results are doubtful; see the notes after them.", "values": {"magnetic_order": "antiferromagnetic", "kind_of_order_is_decided_in_this_method": true, "net_moment_μB_per_formula_unit": 0.0, "site_moments_μB": {"Mg": [0.04, -0.04], "Mn": [2.63, -2.63]}, "with_spin_orbit": {"sizes_of_spin_moments_μB": {"Mn": 2.63}}, "without_it_on_the_same_k_points": {"sizes_of_spin_moments_μB": {"Mn": 2.64}}, "list_of_orders": [{"order": "the ground state's order (spins opposed in 2/3 of the Mn–Mn pairs at 2.46 Å, none at 2.48 Å and 2/3 at 4.28 Å)", "energy_meV_per_magnetic_atom": -241}, {"order": "spins opposed in 2/3 of the Mn–Mn pairs at 2.46 Å, 2/3 at 2.48 Å and 2/3 at 4.28 Å", "energy_meV_per_magnetic_atom": -199}, {"order": "spins opposed in 2/3 of the Mn–Mn pairs at 2.46 Å, 2/3 at 2.48 Å and 1/3 at 4.28 Å", "energy_meV_per_magnetic_atom": -168}, {"order": "Mn opposed to Ta (spins opposed in none of the Mn–Mn pairs at 2.46 Å, none at 2.48 Å, all of the Mn–Ta pairs at 2.90 Å and none of the Mn–Mn pairs at 4.28 Å) (0.8 μB on Ta)", "energy_meV_per_magnetic_atom": 0}]}, "structure": {"cell": {"a": 6.985}, "sites": [["Mg", "4a", 0, 0, 0], ["Ta", "4c", 0.25, 0.25, 0.25], ["Mn", "16e", 0.6257, 0.6257, 0.6257]], "relaxed_in": "r²SCAN", "starting_structure": "a calculated one from the Alexandria database"}, "ground_state": {"method": "r²SCAN", "program": "dft", "energy_above_hull_meV_per_atom": 136}, "notes_on_the_results": {"notes": ["By their coarse meshes of k-points, the list's energies can be several meV off.", "Spins are opposed in 2/3 of the Mn–Mn pairs at 2.46 Å and in none at 2.48 Å. The spins form (100) layers 1.8 Å apart, two up and two down.", "This is the lowest state found from 25 collinear starts. The list's distances and energies, per Mn, are from rougher runs with fewer k-points, on one structure close to the final one. With the two compared states relaxed and with the full k-points, this state lies 213 meV per Mn below the state that parallel spins led to. Some spins of a parallel start turned over by themselves, so there is no relaxed parallel state to compare with. The list leaves out further states, from −137 up.", "In its magnetic order, a distortion strains the crystal by up to 0.6% and shifts atoms by up to 0.03 Å, which is averaged out in the structure that is given."]}}